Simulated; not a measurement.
{"formula": "Na2ZrS3", "space_group": "C2/m", "property": "relaxed structure and formation energy", "method": {"name": "r²SCAN", "program": "dft", "known_error": "On compounds other than oxides and halides in our tests, it missed measured formation enthalpies by 0.06 eV per atom and volumes by 1.6% on average. Its competing phases and elements may have used any of our builds. Put on one zero, their energies agreed within 0.13 meV per atom in nine of ten, but about one magnetic run in fifty ended in another state."}, "notes": ["A learned potential took the relaxation's first steps, and DFT finished it. No distortion of lower symmetry was looked for, except any that an order of spins or orbitals brings, so the crystal may be unstable against one.", "The hull is built from a list of measured and predicted phases of these elements, in the same method. Most of those were relaxed by a learned potential and then loosely by DFT, which in a few left the potential's cell as it was.", "In our tests the cohesive energies of 22 transition metals missed by 0.4 eV per atom on average, and a compound carries its elements' errors in proportion.", "A label such as Na1 counts that element's sites, in the structure's order.", "The formation energy is relative to bcc Na, ω-Zr (lower in r²SCAN than its usual form) and orthorhombic S₈.", "Our list of phases has no other structure of this formula, so none was compared.", "The relaxed crystal is itself among the listed phases, one from the Materials Project.", "The gap in r²SCAN is typically 20 to 30% too narrow, by our tests."], "values": {"formation_energy_eV_per_atom": -1.718, "energy_above_hull_meV_per_atom": 0, "cohesive_energy_eV_per_atom": 4.5, "band_gap_eV": 2.17, "gap_is_direct": false, "least_direct_gap_eV": 2.3, "density_g_per_cm3": 3.07, "volume_Å3_per_atom": 21.02, "magnetic_order": "none", "dimensions_of_bonding": 3, "is_polar": false, "nearest_neighbours_Å": {"Zr–S": 2.57, "Na–S": 2.74}, "neighbours": {"Na1": "6 S (2 at 2.74 and 4 at 2.94 Å) [NaS₆ octahedron, angles 81 to 99°]", "Na2": "6 S (2 at 2.81 and 4 at 2.82 Å) [NaS₆ octahedron, angles 84 to 96°]", "Na3": "6 S (2 at 2.79, 2 at 2.88 and 2 at 2.96 Å) [NaS₆ octahedron, angles 80 to 101°]", "Zr": "6 S (2 at 2.57, 2 at 2.59 and 2 at 2.60 Å) [ZrS₆ octahedron, angles 83 to 95°]", "S1": "2 Zr at 2.60 Å and 4 Na (1 at 2.74, 1 at 2.81 and 2 at 2.88 Å)", "S2": "2 Zr at 2.57 and 2.59 Å and 4 Na at 2.79 to 2.96 Å"}, "shortest_distances_of_other_pairs_Å": {"Na–Na": 3.65, "Zr–Zr": 3.83, "Na–Zr": 3.83}, "lowest_mixture_of_other_formulas": [{"formula": "Na19Zr11S30", "space_group": "C2/m", "share_of_atoms": 0.909, "formation_energy_eV_per_atom": -1.717, "structure_is_from": "the Materials Project"}, {"formula": "Na2S2", "space_group": "P6_3/mmc", "share_of_atoms": 0.091, "formation_energy_eV_per_atom": -1.007, "structure_is_from": "the Materials Project"}], "energy_above_that_mixture_meV_per_atom": -65}, "structure": {"cell": {"a": 6.661, "b": 11.546, "c": 6.934, "beta": 108.94}, "sites": [["Na", "2a", 0, 0, 0], ["Na", "2d", 0, 0.5, 0.5], ["Na", "4g", 0, 0.3419, 0], ["Zr", "4h", 0, 0.1682, 0.5], ["S", "4i", 0.214, 0, 0.7224], ["S", "8j", 0.2442, 0.1807, 0.2771]], "relaxed_in": "r²SCAN", "before_relaxation": {"source": "a calculated one from the Materials Project", "space_group": "C2/m", "cell": {"a": 6.653, "b": 11.534, "c": 6.922, "beta": 108.91}, "sites": [["Na", "2a", 0, 0, 0], ["Na", "2d", 0, 0.5, 0.5], ["Na", "4g", 0, 0.3415, 0], ["Zr", "4h", 0, 0.1682, 0.5], ["S", "4i", 0.2146, 0, 0.7228], ["S", "8j", 0.2445, 0.1804, 0.277]]}}, "notes_on_the_results": {"notes": ["Through their 6 S, Na1 and Na3 each share edges with 8 Na and 4 Zr, and corners with 2 Na (Na–S–Na 170°) and 4 Zr. Through its 6 S, Na2 shares edges with 6 Na and 6 Zr, and corners with 6 Na (Na–S–Na 170°). Through its 6 S, Zr shares edges with 9 Na and 3 Zr, and corners with 6 Na.", "No moments survive from a start with parallel spins.", "The band gap is indirect, from Γ to the zone-boundary point k = (0, 1, 0). The least direct gap lies at the zone-boundary point k = (0, 1, 0). Here k is in the reciprocal axes of the conventional cell."]}, "run_times": {"relaxation_and_ground_state": ["The learned potential PET-MAD, first guess at the structure, which DFT may not use (12 atoms): 10 s on 4 vCPUs (AMD EPYC).", "r²SCAN single point, 2 runs (12 atoms): 14 s (36 k-points, spin-polarised) and 14 s (180 k-points) on 4 vCPUs (Intel Xeon).", "r²SCAN relaxation (12 atoms, 36 k-points, 5 steps): 12 s on 4 vCPUs (Intel Xeon 6975P-C).", "r²SCAN single point with band energies, 2 runs (12 atoms, 36 k-points): 6 s (bands at 10 k-points) and 12 s (bands at 75 k-points) on 4 vCPUs (AMD EPYC 9R45).", "Together these used 4.5 vCPU-minutes."]}}